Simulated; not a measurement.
{"formula": "Zn0.938Ni0.062O", "space_group": "P6_3mc", "property": "random alloy", "of": {"alloy": "Zn1-xNixO", "x": 0.062}, "method": {"name": "r²SCAN on a special quasirandom cell of 64 atoms, at 0 K and without the entropy of mixing; the gap is HSE06's without spin–orbit coupling, from that cell's highest filled level to its lowest empty one", "program": "The DFT code, and icet 4.0 for the arrangement", "known_error": "In our tests on 44 magnetic insulators of 3d metals, HSE06 missed the measured gap, mostly an edge of absorption, by 0.7 eV on average, and was usually too wide."}, "notes": ["Those differ slightly, which adds to the error of any difference between the runs, and can by itself fail a check.", "The gap is that of one small arrangement, whose outermost levels may lie on a few atoms, so it can differ in a larger cell.", "In our tests two codes' mixing energies differed by up to 1.3 meV per atom, which here would be 0.04 eV in the interaction parameter.", "The cell's spins were started in the antiferromagnetic order that was found for NiO. No other start was tried, so a lower state may exist, and a real alloy's spins may be disordered. The mixing energy is taken from each end member's own lowest state, which for ZnO has no moments.", "Without a U, r²SCAN's gap in a compound with moments on an open d shell can be several times too narrow, or missing.", "HSE06 can hold up the moments of an open d shell, and open a false gap in a compound that is really a metal, or make a real gap far too wide.", "r²SCAN can choose the wrong magnetic order for an end member, or give one to a crystal that really has none.", "The cell holds only 2 Ni atoms, so it is a rough stand-in for a random alloy.", "The distances are means over each shared site's 4 nearest atoms.", "The formation energy is relative to hcp Zn, ferromagnetic fcc Ni and O₂ molecules.", "Our list of phases has no other structure of this formula, so none was compared."], "values": {"band_gap_eV": 2.15, "mixing_energy_meV_per_atom": 19.6, "interaction_parameter_eV_per_shared_site": 0.669, "formation_energy_eV_per_atom": -1.583, "net_spin_moment_μB_per_atom": 0.0, "mean_sizes_of_spin_moments_in_atomic_spheres_μB": {"Ni": 1.58}, "density_g_per_cm3": 5.7, "volume_Å3_per_atom": 11.79, "volume_above_vegards_law_percent": 1.3, "mean_nearest_neighbour_distances_Å": {"Zn–O": 1.97, "Ni–O": 1.97}}, "structure": {"cell": {"a": 3.24, "c": 5.187}, "sites": [[{"Zn": 0.938, "Ni": 0.062}, "2b", "1/3", "2/3", 0], ["O", "2b", "1/3", "2/3", 0.3816]], "relaxed_in": "r²SCAN", "starting_structure": "one between the relaxed ZnO and NiO, both begun in the structure of ZnO, which is a measured one from the Crystallography Open Database"}, "ground_state": {"method": "r²SCAN", "program": "dft", "energy_above_hull_meV_per_atom": 24}, "notes_on_the_results": {"notes": ["NiO relaxes far from this structure, into space group Fm-3m, and the mixing energy and Vegard's law are taken from that form.", "Among measured and predicted phases the hull is of ZnO (P6_3mc) and another form of NiO (Fm-3m), and lies 4 meV per atom below those end members.", "The structure is the supercell's average, in ZnO's symmetry, and the atoms lie up to 0.13 Å from its sites. A learned potential took the relaxation's first steps, and DFT finished it."]}, "run_times": {"this_property": ["r²SCAN single point, 56 runs: from 4 s (4 atoms, 567 k-points, light settings) to 24 s (8 atoms, 240 k-points, spin-polarised, light settings) on 4 vCPUs, summing to 11 min.", "r²SCAN single point, 22 runs (spin-polarised): from 7 s (16 atoms, 288 k-points, light settings) to 9.3 min (64 atoms, 72 k-points) on 16 vCPUs (AMD EPYC), summing to 14 min.", "r²SCAN relaxation, 9 runs (4 atoms): from 5 s (245 k-points, 4 steps) to 22 s (490 k-points, spin-polarised, 4 steps) on 4 vCPUs, summing to 2.2 min.", "r²SCAN relaxation, 34 runs (spin-polarised): from 6 s (8 atoms, 128 k-points, 4 steps) to 3.1 min (16 atoms, 144 k-points, 30 steps) on 16 vCPUs, summing to 18 min.", "r²SCAN single point with band energies, 7 runs: from 4 s (4 atoms, 245 k-points, bands at 3 k-points) to 17 s (8 atoms, 600 k-points, bands at 90 k-points, spin-polarised) on 4 vCPUs, summing to 69 s.", "r²SCAN single point with band energies, 2 runs (64 atoms, 72 k-points, spin-polarised): 4.6 min (bands at 9 k-points) and 11 min (bands at 155 k-points) on 16 vCPUs (AMD EPYC).", "The learned potential PET-OMat, first guess at the structure, which DFT may not use (4 atoms): 11 s on 4 vCPUs (AMD EPYC).", "r²SCAN single point, 2 runs (4 atoms, 567 k-points, spin-polarised, light settings): 15 s to 1.7 min each on 4 vCPUs (AMD EPYC).", "The learned potential PET-OMat, relaxations of the shaken end members, with the choice of their supercell (64 atoms): 25 s on 4 vCPUs (Intel Xeon).", "icet and the learned potential PET-OMat, search for a special quasirandom structure, and its relaxation to start DFT from (64 atoms): 28 s on 4 vCPUs (Intel Xeon).", "r²SCAN relaxation, unconverged, 3 runs (64 atoms, 12 k-points, spin-polarised, 6 steps): 4.0 to 5.0 min each on 16 vCPUs (AMD EPYC), summing to 13 min.", "HSE06 single point (64 atoms, 8 k-points, spin-polarised): 2.9 min on 32 vCPUs (AMD EPYC).", "Together these used 19 vCPU-hours.", "Its runs, timed or not, include those on its pure end members."]}}